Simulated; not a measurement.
{"formula": "LiTaSiO5", "space_group": "C2/c", "property": "band gap under pressure", "method": {"name": "r²SCAN, from cells of slightly less and more volume with the shape and atoms relaxed, at 0 K", "program": "dft", "known_error": "In our tests of r²SCAN on nine mostly stiff crystals without moments, the gap's dE/d ln V was on average 1.0 eV from the measured one and its dE/dP 7 meV per GPa, though a soft crystal's error per GPa can be many times that."}, "notes": ["The slopes leave out spin–orbit coupling, which can change them.", "The remaining notes are on the crystal's structure and ground state.", "In a wide-gap oxide of Ti, V, Nb, Ta, Mo or W, the gap in r²SCAN is typically 0 to 15% below the measured edge of absorption, by our tests."], "caution": "Some of these results are doubtful; see the notes after them.", "structure": {"cell": {"a": 7.423, "b": 7.949, "c": 7.421, "beta": 119.16}, "sites": [["Li", "4e", 0, 0.3166, 0.25], ["Ta", "4a", 0, 0, 0], ["Si", "4e", 0, 0.6422, 0.25], ["O", "4e", 0, 0.0761, 0.25], ["O", "8f", 0.0137, 0.2391, 0.5786], ["O", "8f", 0.1933, 0.488, 0.8542]], "relaxed_in": "r²SCAN", "starting_structure": "a calculated one from the Materials Cloud three-dimensional crystals database, as copied in the data set Massive Atomic Diversity"}, "values": {"gap_slope_with_pressure_meV_per_GPa": 24.6, "gap_slope_with_log_volume_eV": -3.44, "least_direct_gap_slope_with_log_volume_eV": -3.44, "hydrostatic_bulk_modulus_GPa": 140}, "ground_state": {"method": "r²SCAN", "program": "dft", "energy_above_hull_meV_per_atom": 6, "band_gap_eV": 4.34, "band_gap_with_spin_orbit_eV": 4.29, "magnetic_order": "none"}, "notes_on_the_results": {"notes": ["With 2% less and more volume (steps of 0.02 in ln V), and the shape and atoms relaxed, the pressure changes by +2.88 and −2.70 GPa, which is a bulk modulus of 140 GPa. Each 1% of volume changes a by 0.20%, b by 0.46% and c by 0.31%, and the angles too.", "The r²SCAN gap changes by +67 meV when squeezed and by −71 meV when stretched, so dE/d ln V is −3.44 eV and dE/dP is 24.6 meV per GPa.", "The gap stays direct, so the least direct gap has nearly the same slope.", "Its elastic constants didn't settle whether the structure is mechanically stable, and these results are for it with its symmetry kept.", "The remaining notes are on the crystal's structure and ground state.", "The crystal lies 6 meV per atom above another structure of this formula, a measured one (COD 1534486) in space group P2_1/c."]}, "run_times": {"this_property": ["r²SCAN relaxation in a fixed cell, 7 runs (16 atoms, 243 k-points): from 7 s (1 step) to 19 s (4 steps) on 16 vCPUs (AMD EPYC), summing to 95 s.", "r²SCAN single point with band energies, 3 runs (16 atoms, 45 k-points): from 12 s (bands at 43 k-points) to 13 s (bands at 49 k-points) on 4 vCPUs (AMD EPYC), summing to 37 s.", "Together these used 28 vCPU-minutes."]}}